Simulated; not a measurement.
{"formula": "C6H8Br2HgN2", "space_group": "P-1", "property": "band gap", "method": {"name": "HSE06, without phonons or spin–orbit coupling, but for the values that name the coupling", "program": "dft", "known_error": "In our tests on 150 semiconductors to which it gave 1 to 4 eV, HSE06 missed the measured gap by 0.3 eV on average, and was up to about 1 eV too narrow in ionic ones."}, "notes": ["The change that spin–orbit coupling makes to the gap is from HSE06 made self-consistent with it.", "Coordinates of k are in the reciprocal axes of the conventional cell."], "structure": {"cell": {"a": 3.972, "b": 10.283, "c": 12.102, "alpha": 105.68, "beta": 94.95, "gamma": 98.64}, "sites": [["N", "2i", 0.1575, 0.3613, 0.0723], ["N", "2i", 0.2257, 0.2475, 0.2533], ["H", "2i", 0.0879, 0.8428, 0.1211], ["H", "2i", 0.1217, 0.9212, 0.8483], ["H", "2i", 0.2632, 0.3889, 0.7432], ["H", "2i", 0.3394, 0.9449, 0.0507], ["H", "2i", 0.3304, 0.4291, 0.8978], ["H", "2i", 0.4462, 0.7868, 0.0617], ["H", "2i", 0.3613, 0.6405, 0.1856], ["H", "2i", 0.4329, 0.5749, 0.6584], ["Hg", "2i", 0.2606, 0.1517, 0.423], ["C", "2i", 0.0135, 0.7642, 0.9365], ["C", "2i", 0.0189, 0.1793, 0.1556], ["C", "2i", 0.2345, 0.8398, 0.0483], ["C", "2i", 0.3623, 0.4306, 0.1706], ["C", "2i", 0.3982, 0.3717, 0.2616], ["C", "2i", 0.4535, 0.429, 0.8203], ["Br", "2i", 0.2342, 0.0486, 0.6632], ["Br", "2i", 0.2232, 0.6702, 0.4666]], "relaxed_in": "r²SCAN+rVV10", "starting_structure": "a measured one from the Crystallography Open Database"}, "values": {"band_gap_eV": 3.82, "gap_type": "indirect", "valence_top_at": "zone-boundary point k = (0, 0.5, 0)", "conduction_bottom_at": "zone-boundary point k = (0, 0, 0.5)", "least_direct_gap_eV": 3.86, "least_direct_gap_at": "zone-boundary point k = (0, 0, 0.5)", "band_gap_with_spin_orbit_eV": 3.78, "least_direct_gap_with_spin_orbit_eV": 3.83}, "ground_state": {"method": "r²SCAN+rVV10", "program": "dft", "energy_above_hull_meV_per_atom": 235, "band_gap_eV": 3.02, "band_gap_with_spin_orbit_eV": 2.98, "magnetic_order": "none"}, "run_times": {"this_property": ["HSE06 single point with band energies, 2 runs (38 atoms): 13 s (12 k-points, bands at 3 k-points) and 31 s (16 k-points, bands at 7 k-points) on 16 vCPUs.", "HSE06+SOC single point with band energies (38 atoms, 12 k-points, bands at 3 k-points): 3.0 min on 32 vCPUs (Intel Xeon).", "Together these used 1.8 vCPU-hours."]}}